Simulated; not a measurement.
{"title": "Ga(CH₃)₃(g) → Ga(CH₃)₂* + CH₃*, at two bonded surface atoms (bare Ga and bare N) on GaN(10-10), with one Si atom in the nearest like top site that isn't bonded to the site", "sort": "dissociative adsorption", "process": "epitaxy on GaN from the vapour, or its doping, pretreatment or contamination", "equation": "Ga(CH₃)₃(g) → Ga(CH₃)₂* + CH₃*", "surface": "GaN(10-10), with one Si atom in the nearest like top site that isn't bonded to the site: the unreconstructed m-plane. It is clean. The site is two bonded surface atoms (Ga and N), which are bare. In the equation, * marks a group on the surface.", "molecules": ["trimethylgallium"], "series": [{"series": "dissociative adsorption, as a guest atom changes (reaction: Ga(CH₃)₃(g) → Ga(CH₃)₂* + CH₃*; crystal: GaN; face: (10-10); cover of the other sites: none; at two bonded surface atoms (bare Ga and bare N))", "what_changes": "a guest atom", "here": "with one Si atom in the nearest like top site that isn't bonded to the site"}, {"series": "dissociative adsorption, as the reaction changes (crystal: GaN; face: (10-10); cover of the other sites: none; a guest atom: with one Si atom in the nearest like top site that isn't bonded to the site; at two bonded surface atoms (bare Ga and bare N))", "what_changes": "the reaction", "here": "Ga(CH₃)₃(g) → Ga(CH₃)₂* + CH₃*"}], "method": {"slab": "The slab has 6 atomic layers, and was built at the bulk's r²SCAN+rVV10 lattice constants. Its lowest two layers are held, as is the underside's ending of H. The top's reconstruction and cover were chosen, and weren't tested against others. For this record DFT relaxed all but the 48 held atoms of the slab's 112 (Ga₄₇SiN₄₈H₁₆), in a periodic cell of 12.71 by 10.35 Å at 90° (1.32 nm²) that is 25 Å high.", "dft": "Plane-wave PAW DFT in our DFT code, with a cutoff of 510 eV (around which the plane waves fade out), a 2×2 mesh of k-points shifted from Γ by 0.5 and 0.5 of a step, Gaussian smearing of 0.02 eV and a dipole correction. Each gas is one molecule in a box, at the same cutoff. Structures were converged on r²SCAN+rVV10's own forces, to 0.03 eV/Å unless a doubt says otherwise, by our optimiser, in which a learned potential only chooses the next point. Each energy is then a single point with a search for lower electronic states, magnetic ones included. The values in HSE06-D3(BJ), rev-vdW-DF2, RPBE and ωB97M-V are such single points on r²SCAN+rVV10's structures, and not those methods' own minima or saddles. RPBE has no dispersion term, so can put a state that dispersion binds, as it does a large adsorbed molecule, far too high.", "search": "Paths were searched with the potential PET-MAD (PET-MAD-S 1.6, learned from r²SCAN without spin), with D3(BJ) added. From 2 choices of reacting atoms it relaxed 80 poses with the bonds half made, tried to climb from 16 of them to saddles, and drove the bonds from 10 other starts, and found 7 paths, repeats included. The choices were of these sorts: Ga(CH₃)₂ goes to the Ga atom and CH₃ to the N atom; Ga(CH₃)₂ goes to the N atom and CH₃ to the Ga atom. One of the lowest paths was then tried in DFT. A lower path, or another reaction altogether, may exist. Any barrier between the gas and the path's start wasn't searched for in DFT.", "zero_point_terms": "They are harmonic, from the vibrations of 19 atoms at and around the reacting bonds, with all the others held. Each is for r²SCAN+rVV10's own states, and needn't suit a method whose value is between others."}, "known_errors": ["This sort of step missed our check against measurements. Against 3 measured activation energies of hydrides' and HCl's sticking on Si(001) and Ge(001), with zero-point terms added and the lowest of our mechanisms for each, r²SCAN+rVV10 was off by 0.33 eV on average (98% of their mean size), and too low in each. On the same structures the error was 0.26 eV (77%) in HSE06-D3(BJ), 0.21 eV (62%) in rev-vdW-DF2, 0.19 eV (57%) in RPBE. An apparent activation energy of sticking is only a rough measure of the saddle's energy from the gas.", "In 94 random steps of this kind, a second search with two to four times the tries found a path more than 0.1 eV lower, or one with no barrier, in 6, where barriers averaged 1.0 eV. Six slower ones hadn't ended, and neither search can find a mechanism that wasn't among its routes.", "On our structures, mostly of non-metals, VASP's single points repeated 133 of r²SCAN+rVV10's barriers to 0.008 eV on average (1% of their mean size), and 159 reaction energies to 0.012 eV (1%). A finer k-mesh moved such values by under 0.01 eV on average (under 1%), and by 0.17 eV at most.", "Energies are electronic ones, extrapolated to no smearing, with no zero-point, thermal or entropy terms and no spin–orbit coupling. They hold for this slab and coverage, and the slab's size wasn't varied for this case."], "reacting_bonds": {"site_and_mechanism": "Ga(CH₃)₂ goes to the N atom and CH₃ to the Ga atom", "bonds_to_form": ["Ga113–N6", "C114–Ga2"], "bonds_to_break": ["Ga113–C114"]}, "outcome": "No barrier was found along this path. DFT followed it downhill to the reacted state. It starts 0.43 eV below the reactants apart, with the gas's nearest atom 3.3 Å from one of the surface's.", "values": [{"quantity": "barrier from the path's start to its end", "definition": "No saddle was found, in r²SCAN+rVV10. The other methods didn't test that.", "eV": {"r²SCAN+rVV10": 0.0}}, {"quantity": "reaction energy", "definition": "The energy of the path's end less that of the reactants apart. It's negative where the step releases energy. The product is the minimum in which this path ends, and may not be the lowest.", "eV": {"r²SCAN+rVV10": -2.61, "HSE06-D3(BJ)": -2.75, "rev-vdW-DF2": -2.33, "RPBE": -1.24, "ωB97M-V": -2.69}, "agreement": "The slab's 4 methods with dispersion agree on the sign, and span 0.42 eV, or 16% of r²SCAN+rVV10's value. RPBE, without dispersion, has the same sign as r²SCAN+rVV10.", "zero_point_term_to_add_eV": {"r²SCAN+rVV10": 0.07}}], "states": {"about": "All of these are r²SCAN+rVV10's, unless a key names another method. An atom's number is its place in the cell, and a bonded neighbour is any atom within about 1.3 times the sum of the covalent radii, which at a saddle can be a mere contact. Energies count from the surface before the step, with any arriving gas far away. Atoms' moments are Hirshfeld's. A slab's gap and edges are those of the whole thin slab at its k-points, surface states and underside included, so they aren't the material's own. Those points omit Γ, so they can overstate even the slab's gap, and serve only to compare states. Where a molecule has no bound empty level, its LUMO is a state of its box. The dipole is the whole cell's, and is positive where its positive end is on top.", "in_order": [{"state": "the surface before the step", "is": "a minimum", "bonded_neighbours_Å": {"Ga2": "N6 1.81, N23 1.91, N22 1.93", "N6": "Ga2 1.81, Ga26 1.88, Ga27 1.89"}, "bader_charges_e": {"Ga2": 1.55, "N6": -1.59}, "moments_muB": {"cell": 1.0, "Si1": 0.58}, "gap_eV": {"r²SCAN+rVV10": 1.33, "HSE06-D3(BJ)": 1.95}, "band_edges_from_the_vacuum_eV": {"r²SCAN+rVV10": {"highest_filled": -4.73, "lowest_empty": -3.4}, "HSE06-D3(BJ)": {"highest_filled": -4.95, "lowest_empty": -3.0}}, "dipole_e_Å": 0.07}, {"state": "the arriving gas", "is": "a molecule of GaC₃H₉", "lengths_Å": {"Ga113–C114": 1.96}, "bonded_neighbours_Å": {"Ga113": "C118 1.96, C114 1.96, C122 1.96", "C114": "H116 1.09, H117 1.09, H115 1.09, Ga113 1.96"}, "bader_charges_e": {"Ga113": 1.31, "C114": -0.41}, "homo_lumo_gap_eV": {"r²SCAN+rVV10": 5.45, "HSE06-D3(BJ)": 6.18}}, {"state": "the path's start", "is": "no minimum, but the point from which DFT's free relaxation began, as the potential's search placed it", "energy_eV": -0.43, "lengths_Å": {"Ga113–N6": 3.68, "C114–Ga2": 3.73, "Ga113–C114": 1.97}}, {"state": "the path's end", "is": "a minimum", "energy_eV": -2.61, "lengths_Å": {"Ga113–N6": 1.91, "C114–Ga2": 1.97, "Ga113–C114": 3.14}, "bonded_neighbours_Å": {"Ga2": "C114 1.97, N23 1.98, N6 1.99, N22 2.02", "N6": "Ga113 1.91, Ga26 1.93, Ga27 1.93, Ga2 1.99", "Ga113": "N6 1.91, C122 1.94, C118 1.97", "C114": "H116 1.09, H117 1.09, H115 1.10, Ga2 1.97"}, "bader_charges_e": {"Ga2": 1.56, "N6": -1.67, "Ga113": 1.38, "C114": -0.43, "sum over the atoms from the gas": 0.15}, "moments_muB": {"cell": 1.0, "Si1": 0.57}, "gap_eV": {"r²SCAN+rVV10": 1.29, "HSE06-D3(BJ)": 1.92}, "dipole_e_Å": 0.3}]}, "structures": {"about": "Positions in Å of the reacting groups and the atoms that hold them, with the vacuum along +z. The slab is periodic in its plane, so two bonded atoms may be printed a cell apart. The minima and saddles are r²SCAN+rVV10's.", "the path's start": "Ga2 4.73 2.69 13.67; N6 4.75 4.49 13.92; N22 3.07 1.94 13.03; N23 6.33 1.90 13.01; Ga26 3.17 5.08 13.06; Ga27 6.34 5.11 13.11; Ga113 4.29 3.86 17.53; C114 5.70 2.52 17.27; H115 6.03 2.22 18.27; H116 5.38 1.60 16.76; H117 6.58 2.93 16.77; C118 2.41 3.31 17.65; H119 2.19 3.18 18.72; H120 1.73 4.08 17.28; H121 2.20 2.37 17.15; C122 4.80 5.69 18.04; H123 4.92 6.31 17.15; H124 4.04 6.16 18.67; H125 5.75 5.70 18.57", "the path's end": "Ga2 4.73 2.54 14.05; N6 4.75 4.52 13.93; N22 3.08 1.97 13.02; N23 6.30 1.93 13.01; Ga26 3.16 5.07 13.00; Ga27 6.37 5.10 13.04; Ga113 4.72 5.12 15.75; C114 4.68 1.99 15.94; H115 3.99 2.60 16.53; H116 4.32 0.96 16.00; H117 5.67 2.04 16.40; C118 3.11 6.11 16.31; H119 2.93 5.95 17.37; H120 3.26 7.19 16.17; H121 2.24 5.78 15.74; C122 6.30 4.98 16.87; H123 6.67 5.98 17.10; H124 6.04 4.51 17.82; H125 7.11 4.42 16.39"}, "run_times": ["relaxations with the learned potential PET-MAD and D3(BJ) (112 atoms): 38 s on 8 vCPUs (AMD EPYC).", "search for the step's paths with the learned potential PET-MAD and D3(BJ) (125 atoms): 3,090 s on 16 vCPUs (AMD EPYC).", "r²SCAN+rVV10 relaxation in our DFT code, with the learned potential PET-MAD choosing the steps (112 atoms): 1,461 s on 16 vCPUs (Intel Xeon).", "r²SCAN+rVV10 single point in our DFT code, with a search for lower electronic states, 3 runs (112 to 125 atoms): 353 to 448 s each on 16 vCPUs (Intel Xeon).", "r²SCAN+rVV10 relaxation of a molecule in our DFT code, with the learned potential PET-MAD choosing the steps (13 atoms): 19 s on 8 vCPUs (AMD EPYC).", "r²SCAN+rVV10 single point of a molecule in our DFT code, with a search for lower electronic states (13 atoms): 30 s on 8 vCPUs (AMD EPYC).", "r²SCAN+rVV10 search for saddles and their ends in our DFT code, with the learned potential PET-MAD choosing the steps (125 atoms): 2,232 s on 16 vCPUs (Intel Xeon).", "rev-vdW-DF2 single point of a molecule in our DFT code, with a search for lower electronic states (13 atoms): 15 s on 8 vCPUs (AMD EPYC).", "RPBE single point of a molecule in our DFT code, with a search for lower electronic states (13 atoms): 14 s on 8 vCPUs (AMD EPYC).", "HSE06-D3(BJ) single point of a molecule in our DFT code, with a search for lower electronic states (13 atoms): 25 s on 8 vCPUs (AMD EPYC).", "ωB97M-V single point of a molecule in our DFT code, with a search for lower electronic states (13 atoms): 55 s on 8 vCPUs (AMD EPYC).", "rev-vdW-DF2 single point in our DFT code, with a search for lower electronic states, 2 runs (112 to 125 atoms): 132 to 372 s each on 16 vCPUs (AMD EPYC, Intel Xeon).", "RPBE single point in our DFT code, with a search for lower electronic states, 2 runs (112 to 125 atoms): 100 to 748 s each on 16 vCPUs (AMD EPYC, Intel Xeon).", "HSE06-D3(BJ) single point in our DFT code, with a search for lower electronic states, 2 runs (112 to 125 atoms): 404 to 434 s each on 32 vCPUs (AMD EPYC).", "ωB97M-V single point in our DFT code, with a search for lower electronic states (112 atoms): 69 s on one H100.", "ωB97M-V single point in our DFT code, with a search for lower electronic states (125 atoms): 4,612 s on 32 vCPUs (Intel Xeon).", "r²SCAN+rVV10 force constants by finite differences in our DFT code, 2 runs (112 to 125 atoms): 1,182 to 5,250 s each on 16 vCPUs (AMD EPYC, Intel Xeon).", "r²SCAN+rVV10 force constants by finite differences in our DFT code (13 atoms): 217 s on 8 vCPUs (AMD EPYC)."]}